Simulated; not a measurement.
{"title": "First ligand exchange, on hydroxylated β-Ga₂O₃(010), with 5.8 terminal OH and 5.8 bridging OH per nm²: TiCl₄ binds at O–H and loses Cl as HCl", "sort": "first ligand exchange", "process": "Steps of this sort occur in a precursor's half-cycle of atomic layer deposition. These molecules and this surface are one of many combinations that were calculated for comparison, and need not be a working process.", "equation": "O–H* + TiCl₄ → O–TiCl₃* + HCl", "notation": "A star marks what is bound to the surface.", "surface": "hydroxylated β-Ga₂O₃(010), with 5.8 terminal OH and 5.8 bridging OH per nm²", "molecules": ["TiCl₄, titanium tetrachloride", "HCl, hydrogen chloride"], "series": [{"series": "on several surfaces: TiCl₄ binds at X–H and loses Cl as HCl", "what_changes": "the surface", "here": "hydroxylated β-Ga₂O₃(010), with 5.8 terminal OH and 5.8 bridging OH per nm²"}, {"series": "on hydroxylated β-Ga₂O₃(010), with 5.8 terminal OH and 5.8 bridging OH per nm²: MCl₄ binds at O–H and loses Cl as HCl", "what_changes": "the central atom M", "here": "Ti"}, {"series": "on hydroxylated β-Ga₂O₃(010), with 5.8 terminal OH and 5.8 bridging OH per nm²: TiL₄ binds at O–H and loses L as HL", "what_changes": "the ligand L", "here": "Cl"}], "method": {"slab": "The slab was cut from the bulk crystal, with 6 planes, of which the lowest 2 are held. Water was split on it, at places that were sought with the learned potential PET-MAD and ranked in r²SCAN+rVV10. Its back has the same ending, which is held too. The cell has r²SCAN+rVV10's own lattice constants. For this record DFT relaxed all but the 64 held atoms of the slab's 168 (Ga₄₈H₃₂O₈₈), in a periodic cell of 11.59 by 12.21 Å at 104° (1.37 nm²) that is 30 Å high.", "dft": "Plane-wave PAW DFT in our DFT code, with a cutoff of 540 eV (around which the plane waves fade out), the Γ point alone, Gaussian smearing of 0.01 eV and a dipole correction. Each gas is one molecule in a box, at the same cutoff. Structures were converged on r²SCAN+rVV10's own forces, to 0.03 eV/Å unless a doubt says otherwise, by our optimiser, in which a learned potential only chooses the next point. Each energy is then a single point with a search for lower electronic states, magnetic ones included. The values in HSE06-D3(BJ), rev-vdW-DF2, RPBE and ωB97M-V are such single points on r²SCAN+rVV10's structures, and not those methods' own minima or saddles. RPBE has no dispersion term, so can put a state that dispersion binds, as it does a large adsorbed molecule, far too high.", "search": "Paths were searched with the potential PET-MAD (PET-MAD-S 1.6, learned from r²SCAN without spin), with D3(BJ) added. From 32 choices of reacting atoms it relaxed 224 poses with the bonds half made, tried to climb from 44 of them to saddles, and drove the bonds from 20 other starts, and found 13 paths, repeats included. The choices were of these sorts: at an OH bonded to one Ga, with that group's own hydrogen; at an OH bonded to one Ga, with the proton of a neighbour, an OH bonded to one Ga; at an OH bonded to one Ga, with the proton of a neighbour, an OH bonded to two Ga; at an OH bonded to two Ga, with that group's own hydrogen, from a start that also touches an OH bonded to one Ga; at an OH bonded to one Ga, with that group's own hydrogen, from a start that also touches an OH bonded to two Ga. A second learned potential made 179 further searches for saddles and relaxed 200 poses of the adsorbed gas. The path that is given began as the second potential's proposal. 6 of the lowest paths were then tried in DFT. Each saddle has a negative curvature in DFT, and was followed down on both sides. A lower path, or another reaction altogether, may exist. Any barrier between the gas and the path's start wasn't searched for in DFT.", "zero_point_terms": "They are harmonic, from the vibrations of 11 atoms at and around the reacting bonds, with all the others held. Each is for r²SCAN+rVV10's own states, and needn't suit a method whose value is between others. ", "warnings": "The optimiser's points go through the program's interface for dynamics, which can warn of a trajectory's energy whenever the search jumps to an unrelated structure. A real change of electronic state at a given structure shows against its single point, and is then listed as a doubt."}, "known_errors": ["This sort of step missed our check against measurements. Against 4 measured apparent activation energies, of silanes with silica's OH and of water with Al–CH₃, with zero-point terms added, r²SCAN+rVV10 was off by 0.27 eV on average (31% of their mean size), and too low in 2. On the same structures the error was 0.26 eV (30%) in HSE06-D3(BJ), 0.28 eV (33%) in rev-vdW-DF2, 0.48 eV (56%) in RPBE. Of 5 differences over 0.3 eV between those cases, r²SCAN+rVV10 had the right sign in 3, and was off by 0.45 eV (55%) on average. One reference was measured in supercritical CO₂, and one is our slope through two measured rates. No barrier of a metal precursor, or on a nitride, was checked. As a rough test of energies, one molecule's ligand exchanges in r²SCAN+rVV10 released this share of a whole cycle's measured heat, which includes the film's condensation: 72% for Al₂O₃.", "In 97 random steps of this kind, searched with one potential, a second search with twice the tries found a path more than 0.1 eV lower, or one with no barrier, in 16, where barriers averaged 0.9 eV. Three slower ones hadn't ended, and neither search can find a mechanism that wasn't among its routes.", "On our structures, mostly of non-metals, VASP's single points repeated 133 of r²SCAN+rVV10's barriers to 0.008 eV on average (1% of their mean size), and 159 reaction energies to 0.012 eV (1%). A finer k-mesh moved such values by under 0.01 eV on average (under 1%), and by 0.17 eV at most.", "Energies are electronic ones, extrapolated to no smearing, with no zero-point, thermal or entropy terms and no spin–orbit coupling. They hold for this slab and coverage, and the slab's size wasn't varied for this case."], "doubts": ["Some of these results are doubtful; see the notes after them."], "reacting_bonds": {"site_and_mechanism": "at an OH bonded to one Ga, with the proton of a neighbour, an OH bonded to one Ga", "bonds_to_form": ["H164–Cl170", "Ti169–O160"], "bonds_to_break": ["O158–H164"], "bonds_free_to_break_or_stay": ["Ti169–Cl170"]}, "outcome": "Two saddles were found on the path. The path's largest rise is from intermediate 1 to the products apart.", "values": [{"quantity": "barrier", "definition": "The energy of saddle 2 less that of intermediate 1. It's the path's largest rise from a minimum to a later saddle.", "eV": {"r²SCAN+rVV10": 0.67, "HSE06-D3(BJ)": 0.72, "rev-vdW-DF2": 0.54, "RPBE": 0.58, "ωB97M-V": 0.82}, "agreement": "The slab's 4 methods with dispersion span 0.28 eV, or 42% of r²SCAN+rVV10's value.", "zero_point_term_to_add_eV": {"r²SCAN+rVV10": -0.15}}, {"quantity": "saddle's energy from the gas", "definition": "The energy of saddle 1 less that of the reactants apart. It's negative where the saddle lies below the gas's level. In ωB97M-V, another of the path's saddles or minima gives a larger value, which is the one given.", "eV": {"r²SCAN+rVV10": -1.36, "HSE06-D3(BJ)": -1.42, "rev-vdW-DF2": -1.02, "RPBE": 0.34, "ωB97M-V": -1.37}, "agreement": "The slab's 4 methods with dispersion agree on the sign, and span 0.40 eV, or 29% of r²SCAN+rVV10's value. RPBE, without dispersion, has the opposite sign to r²SCAN+rVV10.", "zero_point_term_to_add_eV": {"r²SCAN+rVV10": 0.03}}, {"quantity": "reverse barrier, out of an earlier well", "definition": "The energy of saddle 1 less that of intermediate 1. It's the largest such rise on the way back from the path's end. Intermediate 1 comes before the step's own change is complete, and from the path's end back to it the largest rise is only 0.02 eV in r²SCAN+rVV10.", "eV": {"r²SCAN+rVV10": 0.74, "HSE06-D3(BJ)": 0.84, "rev-vdW-DF2": 0.67, "RPBE": 0.63, "ωB97M-V": 0.75}, "agreement": "The slab's 4 methods with dispersion span 0.17 eV, or 23% of r²SCAN+rVV10's value.", "zero_point_term_to_add_eV": {"r²SCAN+rVV10": 0.0}}, {"quantity": "largest rise", "definition": "Each method's own largest rise from one state to a later one, between the reactants and the products, among the states that it calculated. In r²SCAN+rVV10 it's from intermediate 1 to the products apart.", "eV": {"r²SCAN+rVV10": 1.16, "HSE06-D3(BJ)": 1.15, "rev-vdW-DF2": 0.96, "RPBE": 0.58, "ωB97M-V": 1.11}, "agreement": "The slab's 4 methods with dispersion span 0.20 eV, or 17% of r²SCAN+rVV10's value.", "zero_point_term_to_add_eV": {"r²SCAN+rVV10": -0.14}}, {"quantity": "adsorption energy", "definition": "The energy of the adsorbed complex less that of the reactants apart. It's negative where the gas binds, before it reacts. Only places near the reacting sites were searched.", "eV": {"r²SCAN+rVV10": -1.85, "HSE06-D3(BJ)": -1.96, "rev-vdW-DF2": -1.5, "RPBE": -0.2, "ωB97M-V": -1.87}, "agreement": "The slab's 4 methods with dispersion agree on the sign, and span 0.46 eV, or 25% of r²SCAN+rVV10's value. RPBE, without dispersion, has the same sign as r²SCAN+rVV10.", "zero_point_term_to_add_eV": {"r²SCAN+rVV10": 0.02}}, {"quantity": "reaction energy", "definition": "The energy of the products apart less that of the reactants apart. It's negative where the step releases energy. The surface after was relaxed from this path's end, and may not be in its lowest form.", "eV": {"r²SCAN+rVV10": -0.95, "HSE06-D3(BJ)": -1.11, "rev-vdW-DF2": -0.72, "RPBE": 0.08, "ωB97M-V": -1.08}, "agreement": "The slab's 4 methods with dispersion agree on the sign, and span 0.39 eV, or 41% of r²SCAN+rVV10's value. RPBE, without dispersion, has the opposite sign to r²SCAN+rVV10.", "zero_point_term_to_add_eV": {"r²SCAN+rVV10": -0.11}}, {"quantity": "reaction energy to the lowest product found", "definition": "The same equation's energy, to the lowest product of a separate search over sites and conformers, which a learned potential proposed and DFT relaxed. No path to that product was calculated. This case's series take this value. Its route or site, before it relaxed: at an OH bonded to two Ga, with that group's own hydrogen, from a start that also touches an OH bonded to one Ga. In it O135 is bonded to Ga109, Ti169 and Ga127; O155 is bonded to H161, Ga127 and Ti169; Ti169 is bonded to O135, O153, O155, Cl172, Cl173 and Cl171.", "eV": {"r²SCAN+rVV10": -1.41, "HSE06-D3(BJ)": -1.53, "rev-vdW-DF2": -1.06, "RPBE": 0.11, "ωB97M-V": -1.58}, "agreement": "The slab's 4 methods with dispersion agree on the sign, and span 0.52 eV, or 37% of r²SCAN+rVV10's value. RPBE, without dispersion, has the opposite sign to r²SCAN+rVV10."}, {"quantity": "reaction energy before anything leaves", "definition": "The energy of the path's end less that of the reactants apart.", "eV": {"r²SCAN+rVV10": -1.46, "HSE06-D3(BJ)": -1.59, "rev-vdW-DF2": -1.16, "RPBE": 0.23, "ωB97M-V": -1.51}, "agreement": "The slab's 4 methods with dispersion agree on the sign, and span 0.43 eV, or 29% of r²SCAN+rVV10's value. RPBE, without dispersion, has the opposite sign to r²SCAN+rVV10.", "zero_point_term_to_add_eV": {"r²SCAN+rVV10": -0.06}}, {"quantity": "desorption energy of what leaves", "definition": "The energy of the products apart less that of the path's end. It includes the surface's relaxation afterwards, and no barrier to it was searched for.", "eV": {"r²SCAN+rVV10": 0.51, "HSE06-D3(BJ)": 0.48, "rev-vdW-DF2": 0.44, "RPBE": -0.14, "ωB97M-V": 0.42}, "agreement": "The slab's 4 methods with dispersion agree on the sign, and span 0.09 eV, or 18% of r²SCAN+rVV10's value. RPBE, without dispersion, has the opposite sign to r²SCAN+rVV10.", "zero_point_term_to_add_eV": {"r²SCAN+rVV10": -0.05}}], "rate_constants": {"about": "log₁₀ of rates in s⁻¹ over one saddle at one site, by harmonic transition-state theory. Each takes its method's energies, and r²SCAN+rVV10's quantum vibrations of the atoms that the zero-point terms cover, with those under 50 cm⁻¹ raised to that. The spread is that of the methods with dispersion. It isn't the whole error, since tunnelling, other paths, anharmonic motion and the other atoms' entropy are left out. None is given where a barrier is too low for the theory, or from a molecule that the method binds by under 3kT. They haven't been checked against measurements, and aren't rates of growth or etching.", "tables": [{"of": "From intermediate 1 over saddle 2. The products lie above this saddle, so the whole step can be far slower. ", "rates": [{"celsius": 100, "log10_per_second": {"r²SCAN+rVV10": 5.7, "HSE06-D3(BJ)": 5.0, "rev-vdW-DF2": 7.4, "RPBE": 6.9, "ωB97M-V": 3.7}, "spread_in_decades": 3.7}, {"celsius": 200, "log10_per_second": {"r²SCAN+rVV10": 7.1, "HSE06-D3(BJ)": 6.6, "rev-vdW-DF2": 8.5, "RPBE": 8.1, "ωB97M-V": 5.5}, "spread_in_decades": 3.0}, {"celsius": 300, "log10_per_second": {"r²SCAN+rVV10": 8.1, "HSE06-D3(BJ)": 7.6, "rev-vdW-DF2": 9.2, "RPBE": 8.8, "ωB97M-V": 6.8}, "spread_in_decades": 2.4}, {"celsius": 400, "log10_per_second": {"r²SCAN+rVV10": 8.7, "HSE06-D3(BJ)": 8.4, "rev-vdW-DF2": 9.7, "RPBE": 9.4, "ωB97M-V": 7.6}, "spread_in_decades": 2.1}]}, {"of": "Backwards from intermediate 1 over saddle 1. ", "rates": [{"celsius": 100, "log10_per_second": {"r²SCAN+rVV10": 2.3, "HSE06-D3(BJ)": 1.0, "rev-vdW-DF2": 3.3, "RPBE": 3.9, "ωB97M-V": 2.1}, "spread_in_decades": 2.3}, {"celsius": 200, "log10_per_second": {"r²SCAN+rVV10": 4.4, "HSE06-D3(BJ)": 3.4, "rev-vdW-DF2": 5.2, "RPBE": 5.7, "ωB97M-V": 4.3}, "spread_in_decades": 1.8}, {"celsius": 300, "log10_per_second": {"r²SCAN+rVV10": 5.8, "HSE06-D3(BJ)": 5.0, "rev-vdW-DF2": 6.5, "RPBE": 6.8, "ωB97M-V": 5.7}, "spread_in_decades": 1.5}, {"celsius": 400, "log10_per_second": {"r²SCAN+rVV10": 6.8, "HSE06-D3(BJ)": 6.1, "rev-vdW-DF2": 7.3, "RPBE": 7.6, "ωB97M-V": 6.7}, "spread_in_decades": 1.2}]}]}, "notes": ["Where two minima follow each other on the path, the saddle between them wasn't located. They can differ in conformation or in bonding."], "states": {"about": "All of these are r²SCAN+rVV10's, unless a key names another method. An atom's number is its place in the cell, and a bonded neighbour is any atom within about 1.3 times the sum of the covalent radii, which at a saddle can be a mere contact. Energies count from the surface before the step, with any arriving gas far away. An imaginary wavenumber is from DFT's curvature along a direction that the optimiser's model gave, so its size is a lower limit. Stiff vibrations are the harmonic ones above 1300 cm⁻¹, of the atoms around the reacting bonds alone. A slab's gap and edges are those of the whole thin slab at its k-points, surface states and underside included, so they aren't the material's own. Where a molecule has no bound empty level, its LUMO is a state of its box. The dipole is the whole cell's, and is positive where its positive end is on top.", "in_order": [{"state": "the surface before the step", "is": "a minimum", "lengths_Å": {"O158–H164": 0.97}, "stiff_vibrations_per_cm": [3588, 3765], "bonded_neighbours_Å": {"O158": "H164 0.97, Ga142 1.81", "O160": "H165 0.97, Ga144 1.80", "H164": "O158 0.97"}, "bader_charges_e": {"O158": -1.27, "O160": -1.25, "H164": 0.62}, "gap_eV": {"r²SCAN+rVV10": 3.46, "HSE06-D3(BJ)": 4.69}, "band_edges_from_the_vacuum_eV": {"r²SCAN+rVV10": {"highest_filled": -6.92, "lowest_empty": -3.46}, "HSE06-D3(BJ)": {"highest_filled": -7.78, "lowest_empty": -3.09}}, "dipole_e_Å": -0.04}, {"state": "the arriving gas", "is": "a molecule of TiCl₄", "lengths_Å": {"Ti169–Cl170": 2.17}, "bonded_neighbours_Å": {"Ti169": "Cl173 2.17, Cl170 2.17, Cl171 2.17, Cl172 2.17", "Cl170": "Ti169 2.17"}, "bader_charges_e": {"Ti169": 2.03, "Cl170": -0.51}, "homo_lumo_gap_eV": {"r²SCAN+rVV10": 4.07, "HSE06-D3(BJ)": 5.11}}, {"state": "the adsorbed complex", "is": "a minimum off the path, the lowest that was found with the gas whole, which may lie at another site", "energy_eV": -1.85, "lengths_Å": {"Ti169–Cl170": 2.22, "Ti169–O157": 2.08, "Ti169–O160": 2.08}, "stiff_vibrations_per_cm": [3143, 3805], "bonded_neighbours_Å": {"O157": "H163 1.00, Ga141 1.82, Ti169 2.08", "O160": "H165 1.00, Ga144 1.83, Ti169 2.08", "Ti169": "O157 2.08, O160 2.08, Cl170 2.22, Cl173 2.22, Cl172 2.39, Cl171 2.39", "Cl170": "Ti169 2.22"}, "bader_charges_e": {"O157": -1.29, "O160": -1.29, "Ti169": 2.19, "Cl170": -0.52, "sum over the atoms from the gas": -0.13}, "gap_eV": {"r²SCAN+rVV10": 3.12, "HSE06-D3(BJ)": 4.07}, "dipole_e_Å": -1.02, "other_bonds_since_the_reactants": "O157–Ti169 formed"}, {"state": "the path's start", "is": "a minimum", "energy_eV": -1.64, "lengths_Å": {"H164–Cl170": 2.5, "Ti169–O160": 2.05, "O158–H164": 0.97, "Ti169–Cl170": 2.36}, "other_bonds_since_the_reactants": "O158–Ti169 formed"}, {"state": "saddle 1", "is": "a saddle", "energy_eV": -1.36, "lengths_Å": {"H164–Cl170": 2.65, "Ti169–O160": 2.09, "O158–H164": 0.98, "Ti169–Cl170": 2.75}, "angles_deg": {"O158–H164–Cl170": 110, "Ti169–Cl170–H164": 57, "Cl170–Ti169–O160": 93}, "imaginary_wavenumber_per_cm": 71, "stiff_vibrations_per_cm": [3298, 3362], "bonded_neighbours_Å": {"O158": "H164 0.98, Ga142 1.84, Ti169 2.03", "O160": "H165 0.99, Ga144 1.83, Ti169 2.09", "H164": "O158 0.98", "Ti169": "O158 2.03, O160 2.09, Cl173 2.22, Cl171 2.22, Cl172 2.27, Cl170 2.75", "Cl170": "Ga127 2.69, Ti169 2.75"}, "bader_charges_e": {"O158": -1.27, "O160": -1.28, "H164": 0.64, "Ti169": 2.19, "Cl170": -0.7}, "gap_eV": {"r²SCAN+rVV10": 2.8, "HSE06-D3(BJ)": 3.9}, "dipole_e_Å": -0.8, "other_bonds_since_the_reactants": "Ga127–Cl170 and O158–Ti169 formed"}, {"state": "intermediate 1", "is": "a minimum", "energy_eV": -2.11, "lengths_Å": {"H164–Cl170": 3.17, "Ti169–O160": 1.72, "O158–H164": 0.97, "Ti169–Cl170": 4.93}, "stiff_vibrations_per_cm": [3181, 3722], "bonded_neighbours_Å": {"O158": "H164 0.97, Ga142 1.85, Ti169 2.19", "O160": "Ti169 1.72, Ga144 1.81", "H164": "O158 0.97", "Ti169": "O160 1.72, O158 2.19, Cl173 2.22, Cl172 2.29, Cl171 2.32", "Cl170": "Ga127 2.34"}, "bader_charges_e": {"O158": -1.26, "O160": -1.11, "H164": 0.61, "Ti169": 2.17, "Cl170": -0.68}, "gap_eV": {"r²SCAN+rVV10": 3.11, "HSE06-D3(BJ)": 4.21}, "dipole_e_Å": -0.65, "other_bonds_since_the_reactants": "Ga127–Cl170, O157–H165 and O158–Ti169 formed, and O160–H165 parted"}, {"state": "intermediate 2", "is": "a minimum", "energy_eV": -1.96, "lengths_Å": {"H164–Cl170": 3.01, "Ti169–O160": 1.94, "O158–H164": 1.0, "Ti169–Cl170": 4.92}, "other_bonds_since_the_reactants": "Ga127–Cl170 and O158–Ti169 formed"}, {"state": "saddle 2", "is": "a saddle", "energy_eV": -1.44, "lengths_Å": {"H164–Cl170": 1.46, "Ti169–O160": 2.01, "O158–H164": 1.35, "Ti169–Cl170": 3.88}, "angles_deg": {"O158–H164–Cl170": 177, "Ti169–Cl170–H164": 28, "Cl170–Ti169–O160": 84}, "imaginary_wavenumber_per_cm": 270, "stiff_vibrations_per_cm": [2688], "bonded_neighbours_Å": {"O158": "Ga142 1.85, Ti169 1.86", "O160": "H165 1.02, Ga144 1.85, Ti169 2.01", "H164": "Cl170 1.46", "Ti169": "O158 1.86, O160 2.01, Cl171 2.18, Cl173 2.30, Cl172 2.32", "Cl170": "H164 1.46"}, "bader_charges_e": {"O158": -1.19, "O160": -1.28, "H164": 0.5, "Ti169": 2.18, "Cl170": -0.56}, "gap_eV": {"r²SCAN+rVV10": 3.28, "HSE06-D3(BJ)": 4.46}, "dipole_e_Å": -0.75, "other_bonds_since_the_reactants": "O158–Ti169 formed"}, {"state": "the path's end", "is": "a minimum", "energy_eV": -1.46, "lengths_Å": {"H164–Cl170": 1.34, "Ti169–O160": 2.02, "O158–H164": 1.69, "Ti169–Cl170": 3.99}, "stiff_vibrations_per_cm": [2177, 2799], "bonded_neighbours_Å": {"O158": "Ti169 1.81, Ga142 1.84", "O160": "H165 1.01, Ga144 1.84, Ti169 2.02", "H164": "Cl170 1.34", "Ti169": "O158 1.81, O160 2.02, Cl171 2.19, Cl173 2.30, Cl172 2.34", "Cl170": "H164 1.34"}, "bader_charges_e": {"O158": -1.17, "O160": -1.29, "H164": 0.42, "Ti169": 2.18, "Cl170": -0.43}, "gap_eV": {"r²SCAN+rVV10": 3.37, "HSE06-D3(BJ)": 4.42}, "dipole_e_Å": -0.75, "other_bonds_since_the_reactants": "O158–Ti169 formed"}, {"state": "the surface after the step", "is": "a minimum", "lengths_Å": {"Ti169–O160": 2.04}, "stiff_vibrations_per_cm": [2971], "bonded_neighbours_Å": {"O158": "Ti169 1.77, Ga142 1.82", "O160": "H165 1.00, Ga144 1.83, Ti169 2.04", "Ti169": "O158 1.77, O160 2.04, Cl171 2.21, Cl173 2.30, Cl172 2.36"}, "bader_charges_e": {"O158": -1.15, "O160": -1.29, "Ti169": 2.18}, "gap_eV": {"r²SCAN+rVV10": 3.23, "HSE06-D3(BJ)": 4.22}, "band_edges_from_the_vacuum_eV": {"r²SCAN+rVV10": {"highest_filled": -7.68, "lowest_empty": -4.45}, "HSE06-D3(BJ)": {"highest_filled": -8.3, "lowest_empty": -4.09}}, "dipole_e_Å": -0.8, "other_bonds_since_the_reactants": "O158–Ti169 formed"}, {"state": "the leaving gas", "is": "a molecule of HCl", "lengths_Å": {"H164–Cl170": 1.28}, "stiff_vibrations_per_cm": [2973], "bonded_neighbours_Å": {"H164": "Cl170 1.28", "Cl170": "H164 1.28"}, "bader_charges_e": {"H164": 0.29, "Cl170": -0.29}, "homo_lumo_gap_eV": {"r²SCAN+rVV10": 7.78, "HSE06-D3(BJ)": 8.29}}]}, "structures": {"about": "Positions in Å of the reacting groups and the atoms that hold them, with the vacuum along +z. The slab is periodic in its plane, so two bonded atoms may be printed a cell apart. The minima and saddles are r²SCAN+rVV10's.", "the path's start": "Ga127 5.46 7.87 15.54; Ga142 7.09 12.89 15.76; Ga144 4.43 10.79 15.79; O158 6.83 11.93 17.29; O160 4.17 11.61 17.39; H164 7.23 11.04 17.25; H165 3.19 11.75 17.58; Ti169 5.46 11.97 18.95; Cl170 5.99 9.67 18.93; Cl171 3.80 11.76 20.38; Cl172 5.03 14.27 18.48; Cl173 7.15 12.50 20.31", "saddle 1": "Ga127 5.48 7.91 15.68; Ga142 7.06 12.88 15.76; Ga144 4.37 10.81 15.70; O158 7.08 11.67 17.14; O160 4.44 11.47 17.41; H164 7.56 10.86 16.83; H165 3.52 11.66 17.71; Ti169 5.98 11.29 18.80; Cl170 6.56 8.72 18.01; Cl171 4.43 10.47 20.18; Cl172 5.79 13.52 19.14; Cl173 7.78 11.02 20.07", "saddle 2": "Ga127 5.49 7.87 15.53; Ga142 7.11 12.85 15.77; Ga144 4.43 10.80 15.78; O158 6.72 11.94 17.33; O160 4.16 11.77 17.34; H164 7.11 10.73 17.79; H165 3.16 11.86 17.52; Ti169 5.49 12.75 18.46; Cl170 7.47 9.42 18.33; Cl171 5.14 11.54 20.24; Cl172 4.05 14.57 18.41; Cl173 7.12 14.11 19.33", "the path's end": "Ga127 5.49 7.86 15.53; Ga142 7.11 12.85 15.77; Ga144 4.43 10.81 15.79; O158 6.73 11.96 17.33; O160 4.16 11.75 17.35; H164 7.12 10.44 17.93; H165 3.17 11.86 17.54; Ti169 5.54 12.73 18.46; Cl170 7.42 9.22 18.39; Cl171 5.22 11.47 20.22; Cl172 4.08 14.56 18.39; Cl173 7.14 14.12 19.36"}, "notes_on_the_results": {"doubts": ["By intermediate 1, O160–H165 parted too. The equation doesn't show that, and the energies include it.", "The barrier counts from a well 0.26 eV below the whole adsorbed gas, in which a ligand has passed to the surface (Ga127–Cl170 formed). It isn't that of a direct exchange."]}, "run_times": ["search for the step's paths with the learned potential PET-MAD and D3(BJ) (173 atoms): 6,068 s on 16 vCPUs (Intel Xeon).", "first guesses at the step's saddles with the learned potential PET-MAD and D3(BJ) (173 atoms): 704 s on 16 vCPUs (AMD EPYC).", "searches for saddles and their ends with a learned potential, and not DFT, 3 runs (173 atoms): 40 to 483 s each on one shared H100.", "turning groups about their bonds, with no energies: 4 s on 4 vCPUs (AMD EPYC).", "relaxations with a learned potential, and not DFT, 2 runs (171 to 173 atoms): 33 to 49 s each on one shared H100.", "checks of the proposed structures with the learned potential PET-MAD and D3(BJ), 2 runs (173 atoms): 39 to 2,210 s each on 8 vCPUs (AMD EPYC, Intel Xeon).", "r²SCAN+rVV10 relaxation in our DFT code, with the learned potential PET-MAD choosing the steps, 11 runs (168 to 173 atoms): 45 to 402 s each on 16 vCPUs (AMD EPYC, Intel Xeon).", "r²SCAN+rVV10 single point in our DFT code, with a search for lower electronic states, 17 runs (168 to 173 atoms): 77 to 342 s each on 16 vCPUs (AMD EPYC, AMD EPYC 9755, Intel Xeon, Intel Xeon 6975P-C).", "r²SCAN+rVV10 relaxation of a molecule in our DFT code, with the learned potential PET-MAD choosing the steps, 2 runs (2 to 5 atoms): 19 to 33 s each on 8 vCPUs (AMD EPYC, Intel Xeon).", "r²SCAN+rVV10 single point of a molecule in our DFT code, with a search for lower electronic states, 2 runs (2 to 5 atoms): 25 to 27 s each on 8 vCPUs (AMD EPYC, Intel Xeon).", "r²SCAN+rVV10 search for saddles and their ends in our DFT code, with the learned potential PET-MAD choosing the steps, 3 runs (173 atoms): 932 to 6,885 s each on 16 vCPUs (AMD EPYC, Intel Xeon).", "search for the lowest product with the learned potential PET-MAD and D3(BJ) (173 atoms): 513 s on 16 vCPUs (Intel Xeon).", "rev-vdW-DF2 single point in our DFT code, with a search for lower electronic states, 2 runs (168 to 171 atoms): 69 to 106 s each on 16 vCPUs (AMD EPYC, Intel Xeon).", "RPBE single point in our DFT code, with a search for lower electronic states, 2 runs (168 to 171 atoms): 55 to 97 s each on 16 vCPUs (AMD EPYC).", "HSE06-D3(BJ) single point in our DFT code, with a search for lower electronic states (171 atoms): 18 s on one H100.", "ωB97M-V single point in our DFT code, with a search for lower electronic states (171 atoms): 38 s on one H100.", "rev-vdW-DF2 single point of a molecule in our DFT code, with a search for lower electronic states, 2 runs (2 to 5 atoms): 13 to 17 s each on 8 vCPUs (AMD EPYC, AMD EPYC 9755).", "RPBE single point of a molecule in our DFT code, with a search for lower electronic states, 2 runs (2 to 5 atoms): 7 to 10 s each on 8 vCPUs (AMD EPYC).", "HSE06-D3(BJ) single point of a molecule in our DFT code, with a search for lower electronic states, 2 runs (2 to 5 atoms): 11 to 30 s each on 8 vCPUs (AMD EPYC, AMD EPYC 9755).", "ωB97M-V single point of a molecule in our DFT code, with a search for lower electronic states, 2 runs (2 to 5 atoms): 73 s each on 8 vCPUs (AMD EPYC, Intel Xeon).", "HSE06-D3(BJ) single point in our DFT code, with a search for lower electronic states (168 atoms): 19 s on one H200.", "ωB97M-V single point in our DFT code, with a search for lower electronic states (168 atoms): 32 s on one H200.", "rev-vdW-DF2 single points on 6 structures in our DFT code, with a search for lower electronic states (173 atoms): 994 s on 16 vCPUs (Intel Xeon).", "RPBE single points on 6 structures in our DFT code, with a search for lower electronic states (173 atoms): 336 s on 16 vCPUs (Intel Xeon).", "HSE06-D3(BJ) single points on 6 structures in our DFT code, with a search for lower electronic states (173 atoms): 107 s on one H100.", "ωB97M-V single points on 6 structures in our DFT code, with a search for lower electronic states (173 atoms): 215 s on one H100.", "r²SCAN+rVV10 force constants by finite differences in our DFT code, 7 runs (168 to 173 atoms): 604 to 1,454 s each on 16 vCPUs (AMD EPYC, Intel Xeon, Intel Xeon 6975P-C).", "r²SCAN+rVV10 force constants by finite differences in our DFT code, 2 runs (2 to 5 atoms): 32 to 121 s each on 8 vCPUs (AMD EPYC, AMD EPYC 9755)."]}